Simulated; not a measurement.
{"formula": "W2O2(PO4)(P2O7)", "space_group": "P-1", "property": "effective masses", "method": {"name": "r²SCAN+U without spin–orbit coupling or phonons, as the bare bands' conductivity masses, averaged over each edge's carriers at 300 K", "program": "The DFT code and BoltzTraP2 26.3.1"}, "notes": ["A carrier's mass is the harmonic mean over directions.", "The distance to the next band is the least at one k-point, among the states within 0.1 eV of the edge.", "A density-of-states mass is that of one band with both spins which would hold as many carriers.", "Spin–orbit coupling on its heavy atoms can change the masses markedly.", "The moments are held in their order, which a real crystal may have lost at 300 K. Another order, even of nearly the same energy, can halve or double a heavy mass.", "Values are capped at 50 mₑ. A heavier mass is only rough, and the interpolation's noise can make it far too light.", "These masses can depend strongly on the U, and with the same U two codes differed by a quarter in one of our tests. Real carriers in such a crystal may hop as small polarons, which are left out.", "Coordinates of k are in the reciprocal axes of the conventional cell.", "The remaining notes are on the crystal's structure and ground state.", "The gap in r²SCAN+U may be too narrow, but a U on Mo or W can also open a gap in a crystal that is really a metal.", "The magnetic orders were compared without spin–orbit coupling, which is strong on W, and can change which is lowest.", "r²SCAN+U can choose the wrong magnetic order, or give one to a crystal that really has none.", "A U can give moments to a compound with one d electron that really has none, as it does the metal SrVO₃, and VO₂, whose ions really pair."], "caution": "Some of these results are doubtful; see the notes after them.", "structure": {"cell": {"a": 6.346, "b": 6.907, "c": 12.419, "alpha": 81.45, "beta": 87.1, "gamma": 76.13}, "sites": [["W", "2i", 0.1951, 0.1723, 0.1278], ["W", "2i", 0.2389, 0.1868, 0.6218], ["P", "2i", 0.1347, 0.3782, 0.354], ["P", "2i", 0.2614, 0.9912, 0.8785], ["P", "2i", 0.279, 0.7436, 0.3141], ["O", "2i", 0.0812, 0.8098, 0.3857], ["O", "2i", 0.0943, 0.5019, 0.6395], ["O", "2i", 0.1036, 0.8534, 0.875], ["O", "2i", 0.1614, 0.2135, 0.2784], ["O", "2i", 0.1442, 0.4206, 0.081], ["O", "2i", 0.2182, 0.1691, 0.7899], ["O", "2i", 0.2379, 0.2786, 0.4606], ["O", "2i", 0.237, 0.0645, 0.9901], ["O", "2i", 0.2713, 0.8669, 0.2021], ["O", "2i", 0.2833, 0.5191, 0.2936], ["O", "2i", 0.3297, 0.9354, 0.626], ["O", "2i", 0.4814, 0.7282, 0.3767], ["O", "2i", 0.4916, 0.8559, 0.8712]], "relaxed_in": "r²SCAN+U (U = 3 eV on W)", "starting_structure": "a calculated one from the Alexandria database"}, "values": {"electron_mass_mₑ": 6.2, "electron_masses_by_direction_mₑ": {"along a": 2.3, "at 5° from c": 25, "at 4° from the normal to the ac plane": "over 50"}, "electron_density_of_states_mass_mₑ": 10, "effective_density_of_conduction_states_at_300_K_per_cm3": 8.5e+20, "conduction_bottom_at": "near k = (0.31, 0.01, 0.37)", "distance_to_the_next_conduction_band_of_its_spin_eV": 0.01, "distance_to_the_conduction_bottom_of_the_other_spin_eV": 0.01, "hole_mass_mₑ": 4.9, "hole_masses_by_direction_mₑ": {"along a": 1.7, "at 11° from the normal to the ac plane": "over 50", "at 11° from c": "over 50"}, "hole_density_of_states_mass_mₑ": 5.2, "effective_density_of_valence_states_at_300_K_per_cm3": 2.9e+20, "valence_top_at": "zone-boundary point k = (0, 0.5, 0.5)", "distance_to_the_next_valence_band_of_its_spin_eV": 0.04, "distance_to_the_valence_top_of_the_other_spin_eV": 2.11}, "ground_state": {"method": "r²SCAN+U", "program": "dft", "energy_above_hull_meV_per_atom": 1, "magnetic_order": "ferromagnetic", "kind_of_order_is_decided_in_this_method": false}, "notes_on_the_results": {"notes": ["Electrons, whose edge lies at a point near k = (0.31, 0.01, 0.37): 2.27 mₑ along a, 25.3 at 5° from c and 260 at 4° from the normal to the ac plane, with a harmonic mean of 6.19. Their density-of-states mass, that of one band with both spins which would hold as many carriers as all their valleys do, is 10.5 mₑ. At the edge's own wavevector, the next band of its spin lies 0.37 eV higher. Among the states within 0.1 eV of the edge, that vertical distance falls to about 0.01 eV. The other spin's edge lies about 0.01 eV higher.", "Holes, whose edge lies at the zone-boundary point k = (0, 0.5, 0.5): 1.66 mₑ along a, 250 at 11° from the normal to the ac plane and 350 at 11° from c, with a harmonic mean of 4.93. Their density-of-states mass, that of one band with both spins which would hold as many carriers as all their valleys do, is 5.16 mₑ. At the edge's own wavevector, the next band of its spin lies 0.08 eV lower. Among the states within 0.1 eV of the edge, that vertical distance falls to about 0.04 eV. The other spin's edge lies about 2.11 eV lower.", "The remaining notes are on the crystal's structure and ground state.", "The magnetic order is undecided, since the lowest states are too close to rank with confidence.", "The gap depends on the order: in r²SCAN+U and on the same k-points, another state, with opposed spins and no net moment, has a gap that is 0.13 eV wider."], "on_the_method": {"known_error": "We have no test on magnets or on bands as narrow as its electrons' and holes', whose masses depend strongly on the functional and the U, and whose real carriers often hop as small polarons."}}, "run_times": {"this_property": ["r²SCAN+U single point with band energies, 6 runs (36 atoms, 90 k-points, spin-polarised): from 52 s (bands at 1 k-point) to 2.5 min (bands at 320 k-points) on 16 vCPUs (AMD EPYC), summing to 11 min.", "BoltzTraP2, band interpolation and Boltzmann transport (36 atoms, 6 bands, 576 irreducible k-points): 5 s on 4 vCPUs (AMD EPYC).", "Together these used 3.0 vCPU-hours."]}}